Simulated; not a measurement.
{"formula": "Ac6ZnSi2S14", "space_group": "P3", "property": "relaxed structure and formation energy", "method": {"name": "r²SCAN+rVV10", "program": "dft", "known_error": "On compounds with a large volume per atom in our tests, it missed measured formation enthalpies by 0.06 eV per atom and volumes by 1.7% on average."}, "notes": ["A learned potential took the relaxation's first steps, and DFT finished it. No distortion of lower symmetry was looked for, except any that an order of spins or orbitals brings, so the crystal may be unstable against one.", "The values with spin–orbit coupling rest on a further run, with no atom moved. All the others leave it out.", "The hull is built from a list of measured and predicted phases of these elements, in the same method. Most of those were relaxed by a learned potential and then loosely by DFT, which in a few left the potential's cell as it was.", "A label such as Ac1 counts that element's sites, in the structure's order.", "Actinium has no stable isotope, so this crystal is radioactive.", "The gap in r²SCAN+rVV10 is typically 20 to 30% too narrow, by our tests."], "caution": "Some of these results are doubtful; see the notes after them.", "structure": {"cell": {"a": 10.683, "c": 5.884}, "sites": [["Zn", "1a", 0, 0, -0.2044], ["Ac", "3d", 0.1171, 0.3476, 0.2783], ["Ac", "3d", 0.3671, 0.246, 0.7703], ["Si", "1b", "1/3", "2/3", 0.6972], ["Si", "1c", "2/3", "1/3", 0.1858], ["S", "1b", "1/3", "2/3", 0.054], ["S", "1c", "2/3", "1/3", 0.5442], ["S", "3d", 0.0784, 0.2399, 0.7832], ["S", "3d", 0.122, 0.591, 0.5602], ["S", "3d", 0.2585, 0.1743, 0.2836], ["S", "3d", 0.524, 0.1224, 0.0529]], "relaxed_in": "r²SCAN+rVV10", "before_relaxation": {"source": "a guess, made by putting other elements into another crystal's structure, and relaxing or resizing it with learned potentials", "space_group": "P3", "cell": {"a": 10.722, "c": 5.804}, "sites": [["Zn", "1a", 0, 0, 0], ["Ac", "3d", 0.12, 0.3531, 0.2715], ["Ac", "3d", 0.357, 0.2337, 0.7618], ["Si", "1b", "1/3", "2/3", 0.6967], ["Si", "1c", "2/3", "1/3", 0.1854], ["S", "1b", "1/3", "2/3", 0.0583], ["S", "1c", "2/3", "1/3", 0.5474], ["S", "3d", 0.0802, 0.2363, 0.7835], ["S", "3d", 0.1219, 0.5923, 0.5638], ["S", "3d", 0.2386, 0.1599, 0.2587], ["S", "3d", 0.5296, 0.1213, 0.0555]]}}, "values": {"formation_energy_eV_per_atom": -2.021, "energy_above_hull_meV_per_atom": 0, "cohesive_energy_eV_per_atom": 5.39, "band_gap_eV": 2.49, "gap_is_direct": false, "least_direct_gap_eV": 2.53, "density_g_per_cm3": 5.52, "volume_Å3_per_atom": 25.29, "magnetic_order": "none", "formation_energy_with_spin_orbit_eV_per_atom": -2.016, "band_gap_with_spin_orbit_eV": 2.47, "least_direct_gap_with_spin_orbit_eV": 2.51, "dimensions_of_bonding": 3, "is_polar": true, "nearest_neighbours_Å": {"Si–S": 2.1, "Zn–S": 2.26, "Ac–S": 2.92}, "neighbours": {"Zn": "3 S at 2.26 Å and 3 Ac at 3.46 Å [ZnS₃ trigonal plane]", "Ac1": "8 S at 2.92 to 3.29 Å", "Ac2": "8 S at 2.97 to 3.19 Å and 1 Zn at 3.46 Å [AcS₈ square antiprism]", "Si1 and Si2": "4 S at 2.10 to 2.14 Å [SiS₄ tetrahedron]", "S1, S2, S4 and S6": "1 Si at 2.10 to 2.14 Å and 3 Ac at 2.97 to 3.29 Å", "S3": "1 Zn at 2.26 Å and 4 Ac at 3.04 to 3.14 Å", "S5": "4 Ac at 2.92 to 3.19 Å"}, "shortest_distances_of_other_pairs_Å": {"Ac–Si": 3.76}, "lowest_mixture_of_other_formulas": [{"formula": "Ac2SiS5", "space_group": "P2_1/c", "share_of_atoms": 0.696, "formation_energy_eV_per_atom": -1.977, "structure_is_by_analogy": true}, {"formula": "Ac2S3", "space_group": "Pnma", "share_of_atoms": 0.217, "formation_energy_eV_per_atom": -2.557, "structure_is_by_analogy": true}, {"formula": "ZnS", "space_group": "F-43m", "share_of_atoms": 0.087, "formation_energy_eV_per_atom": -0.973, "structure_is_from": "the Materials Project"}], "energy_above_that_mixture_meV_per_atom": -5}, "notes_on_the_results": {"notes": ["The crystal's relaxation moved far from the starting structure.", "Through its 3 S, Zn shares edges with 3 Ac, and corners with 6 Ac. Through its 8 S, Ac1 shares faces with 2 Ac, edges with 4 Ac and 1 Si, and corners with 2 Zn, 6 Ac and 2 Si. Through its 8 S, Ac2 shares faces with 2 Ac, edges with 1 Zn, 4 Ac and 1 Si, and corners with 6 Ac and 2 Si. Through its 4 S, each Si shares edges with 3 Ac, and corners with 6 Ac.", "The formation energy is relative to hcp Zn, fcc Ac, diamond Si and orthorhombic S₈.", "Another structure of this formula, one built by analogy with a form of La₆ZnSi₂S₁₄, in space group P3 too, lies 5 meV per atom above the crystal, which counts as a tie, and has nearly the same volume.", "No moments survive from a start with parallel spins.", "The band gap is indirect, from a point near k = (0.17, 0.08, 0.05) to a point near k = (0.32, 0.32, 0). At their nearest, the two edges' k-points lie 0.23 Å⁻¹ apart. The least direct gap lies at a point near k = (0.31, 0.31, 0.03). Here k is in the reciprocal axes of the conventional cell."]}, "run_times": {"relaxation_and_ground_state": ["The learned potential PET-MAD, first guess at the structure, which DFT may not use (23 atoms): 10 s on 4 vCPUs (AMD EPYC).", "r²SCAN+rVV10 single point, 2 runs (23 atoms): 34 s (60 k-points) and 65 s (24 k-points, spin-polarised) on 16 vCPUs (Intel Xeon).", "r²SCAN+rVV10 single point (23 atoms, 16 k-points): 80 s on 4 vCPUs (Intel Xeon).", "r²SCAN+rVV10 relaxation (23 atoms, 24 k-points, 22 steps): 6.0 min on 16 vCPUs (Intel Xeon).", "r²SCAN+rVV10 single point with band energies, 3 runs (23 atoms, 24 k-points): from 40 s (bands at 21 k-points) to 75 s (bands at 53 k-points) on 16 vCPUs (Intel Xeon), summing to 2.7 min.", "r²SCAN+rVV10+SOC single point with band energies (23 atoms, 16 k-points, bands at 10 k-points): 4.5 min on 16 vCPUs (Intel Xeon).", "Together these used 4.0 vCPU-hours."]}}